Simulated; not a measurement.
{"formula": "PdCd2In", "space_group": "P6_3/mmc", "property": "electric field gradients and quadrupole couplings", "method": {"name": "r²SCAN", "program": "our DFT code", "known_error": "In our tests on 74 crystals, 83 quadrupole couplings of various elements lay typically 10% from the measured ones, and within 25% four times in five, though small ones can be far off."}, "notes": ["The gradients are for atoms at rest. Vzz is the tensor's principal value of largest size. A coupling is the size of eQVzz/h, for the isotope's tabulated quadrupole moment Q (Stone, IAEA, INDC(NDS)-0833, 2021).", "Spin–orbit coupling is left out, which can move the gradients at and beside In. In our tests it moved some heavy elements' by next to nothing, and Bi's in Bi₂Se₃ by over half.", "The gradient at Pd is what is left of large parts that cancel. In our repeats of gradients over 0.3 × 10²¹ V/m² that passed our other checks, our DFT code's and VASP's sizes differed by over a quarter at 3 of 36 sites of Pd and 12 of 55 of Pt."], "caution": "Some of these results are doubtful; see the notes after them.", "structure": {"cell": {"a": 4.647, "c": 8.649}, "sites": [["Pd", "2c", "1/3", "2/3", 0.25], ["Cd", "4f", "1/3", "2/3", 0.5742], ["In", "2b", 0, 0, 0.25]], "relaxed_in": "r²SCAN", "starting_structure": "a calculated one from the Alexandria database"}, "values": {"sites": {"Pd": {"Vzz_1e21_V_per_m2": -2.7, "asymmetry": 0.0, "isotope": "105Pd", "quadrupole_coupling_size_MHz": 43.0, "highest_NQR_line_MHz": 12.9}, "Cd": {"Vzz_1e21_V_per_m2": -4.69, "asymmetry": 0.0}, "In": {"Vzz_1e21_V_per_m2": 22.5, "asymmetry": 0.0, "Vzz_axis": "along c", "isotope": "115In", "quadrupole_coupling_size_MHz": 420, "highest_NQR_line_MHz": 70.0}}}, "ground_state": {"method": "r²SCAN", "program": "our DFT code", "energy_above_hull_meV_per_atom": 25, "magnetic_order": "none"}, "notes_on_the_results": {"notes": ["By Löwdin's projections, In's p orbital along the axis of Vzz holds 0.76 electrons, and the two across it 1.02 each on average. These counts move charge from anions to cations, so they compare only between sites with like neighbours, and to about 0.03 electron. In our tests such counts followed large changes of a gradient, but not always those of about 10%.", "At Pd and Cd, a coarser mesh of k-points may change the gradient by up to a quarter, or by 0.04 × 10²¹ V/m² where it is small."]}, "run_times": {"this_property": ["Our DFT code, r²SCAN single point with electric field gradients (8 atoms, 3,000 k-points): 16 s on 16 vCPUs (Intel Xeon).", "Our DFT code, r²SCAN single point with electric field gradients (8 atoms, 1,568 k-points): 34 s on 4 vCPUs (Intel Xeon).", "Our DFT code, r²SCAN single point (8 atoms, 726 k-points): 30 s on 4 vCPUs (Intel Xeon).", "Together these used 8.5 vCPU-minutes."]}}